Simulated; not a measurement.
{"formula": "K2Mn3Te4", "space_group": "Ibam", "property": "band gap", "method": {"name": "HSE06, without phonons or spin–orbit coupling, but for the values that name the coupling", "program": "dft", "known_error": "In our tests on eight chalcogenides of divalent manganese, HSE06 missed the measured gap by 0.3 eV on average, and was about 1 eV too narrow in the one oxide."}, "notes": ["HSE06's band edges were sought on its k-mesh, at points where the ground state's bands lie at or near their edges, and where its own levels pointed to a narrower gap. So a place that symmetry doesn't fix is usually taken from those bands, and is only rough.", "Excitations within a partly filled d shell can absorb light far below this gap.", "That is with the moments along c, and is only an estimate, since a magnet's band edges may be other states in the two methods.", "Coordinates of k are in the reciprocal axes of the conventional cell.", "The remaining notes are on the crystal's structure and ground state.", "r²SCAN+rVV10 can choose the wrong magnetic order, or give one to a crystal that really has none."], "values": {"band_gap_eV": 2.63, "gap_type": "indirect", "valence_top_at": "near k = (0, 0.4, 0)", "conduction_bottom_at": "zone-boundary point k = (0, 0, 1)", "least_direct_gap_eV": 2.69, "least_direct_gap_at": "near k = (0, 0.83, 0)", "band_gap_with_spin_orbit_eV": 2.54}, "structure": {"cell": {"a": 6.219, "b": 12.348, "c": 14.727}, "sites": [["K", "8j", 0.2433, 0.3737, 0], ["Mn", "4a", 0, 0, 0.25], ["Mn", "8g", 0, 0.2544, 0.25], ["Te", "16k", 0.2408, 0.1273, 0.1397]], "relaxed_in": "r²SCAN+rVV10", "starting_structure": "a guess, made by putting other elements into another crystal's structure, and relaxing or resizing it with learned potentials"}, "ground_state": {"method": "r²SCAN+rVV10", "program": "dft", "energy_above_hull_meV_per_atom": 0, "band_gap_eV": 1.83, "band_gap_with_spin_orbit_eV": 1.75, "magnetic_order": "antiferromagnetic"}, "notes_on_the_results": {"notes": ["The gap with spin–orbit coupling is HSE06's, less the 0.09 eV that the coupling takes from the gap in r²SCAN+rVV10 on this structure."]}, "run_times": {"this_property": ["HSE06 single point with band energies (18 atoms, 24 k-points, bands at 7 k-points, spin-polarised): 2.5 min on 32 vCPUs (Intel Xeon)."]}}